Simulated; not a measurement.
{"formula": "Cu2MgSiSe4", "space_group": "Pmn2_1", "property": "point defect", "of": {"defect": "F on Se's site", "site": ["Se", "4b", 0.2315, 0.8409, 0.8678]}, "method": {"name": "r²SCAN supercell at one k-point, searched from several starting structures in PBEsol, corrected for its size, and set against HSE06's band edges, with the energies of the states that are stable or nearly so from a larger supercell of 160 atoms", "program": "VASP 6.6.1, with our DFT code for the band edges and the permittivity, and pydefect 0.10.1 for the correction", "known_error": "Twenty donors' levels were 0.15 eV from measured ones on average, but the seven deeper than 0.1 eV were 0.4 off and the worst 1.4; formation energies were 0.5 eV off for Schottky and Frenkel pairs, nearly all in halides, and a like calculation of neutral oxygen vacancies was 0.8 eV off; those tests had no larger supercell."}, "notes": ["F₂ is taken as no richer than at 1000 K and 1 bar, and all else is at 0 K.", "Only the nearest neighbours are listed, so longer bonds may be left out. An element's sites are numbered in the order in which the structure lists them.", "The remaining notes are on the crystal's structure and ground state.", "r²SCAN puts Cu's and Ag's filled d levels too high, so such a compound's gap is typically 0.6 to 1.1 eV too narrow, and can close."], "values": {"host_band_gap_eV": 2.1, "stable_charges": [1, -1], "transition_levels": [{"charges": "+1/-1", "above_valence_band_eV": 1.23, "below_conduction_band_eV": 0.88}], "formation_energy_with_fermi_level_at_valence_band_top_eV": {"+1": 1.36, "-1": 3.81}, "formation_energy_with_fermi_level_in_mid_gap_eV": 2.41, "growth_for_these_energies": {"favours_the_defect": "most", "chemical_potentials_from_elements_at_0_K_eV": {"F": -4.58, "Se": -0.62}, "in_equilibrium_with": ["the phases into which the crystal would decompose, in its place", "elemental Cu", "solid Mg₂SiSe₄ from the Materials Project", "solid Cu₄Si from our own calculations", "solid MgF₂ from the Materials Project"]}}, "structure": {"cell": {"a": 7.955, "b": 6.782, "c": 6.514}, "sites": [["Cu", "4b", 0.2474, 0.177, 0], ["Mg", "2a", 0, 0.3461, 0.4889], ["Si", "2a", 0, 0.6764, 0.9913], ["Se", "2a", 0, 0.3533, 0.8868], ["Se", "2a", 0, 0.6967, 0.344], ["Se", "4b", 0.2315, 0.8409, 0.8678]], "relaxed_in": "r²SCAN", "starting_structure": "a measured one from the Crystallography Open Database"}, "ground_state": {"method": "r²SCAN", "program": "our DFT code", "energy_above_hull_meV_per_atom": 14, "magnetic_order": "none"}, "notes_on_the_results": {"notes": ["Charges from +1 to −1 were calculated, in a supercell of 64 atoms whose images lie 12.3 Å apart. There, at one mean-value k-point, away from Γ, VASP relaxed 41 defect structures with PBEsol, and then, with r²SCAN, the best at each charge that the defect held. A relaxation stops, often at its first step in the second functional, once it is predicted to gain under 4 meV more in the first or 8 meV in the second, and that gain is counted. One that runs out of steps may have up to 50 meV left. The size correction (after Kumagai and Oba) uses a static permittivity of 8.8 to 9.3 by axis. Each of three sites of Se had its own search through the charges. The numbers here are for the site Se3, on which the defect costs least in r²SCAN, to within 0.05 eV, at a charge of −1.", "Aligned by the mean electrostatic potential, HSE06's valence-band top lies 0.65 eV below r²SCAN's, and its conduction-band bottom 0.10 eV above r²SCAN's, whose gap is 1.34 eV with the supercell's settings. Unless it is said below, a deep level stays put while those edges move, so its depth changes by that edge's shift.", "With r²SCAN, VASP also relaxed the states that are stable or nearly so in a larger supercell, of 160 atoms whose images lie 15.9 Å apart, and corrected them likewise. That changed their energies by +0.02 eV at +1, +0.05 eV at 0, +0.08 eV at 0 with the electron trapped and +0.08 eV at −1. The results include those changes, while the structures, the relaxation that follows a capture and any other state's energy are the first cell's. Counting from the valence-band top, the first cell alone gave (+1/−1) at 1.20 eV.", "The level (+1/−1) takes more than one electron at once (negative U), and there the charge 0 lies 0.36 eV higher with its electron self-trapped (and its self-interaction taken out).", "At a charge of +1, it has 1 Si at 1.72 Å and 1 Mg at 2.14 Å, where Se had 1 Si at 2.30 Å, 2 Cu at 2.40 to 2.44 Å and 1 Mg at 2.61 Å (of which 2 Cu are now 3.69 to 3.72 Å away), and lies 0.9 Å off the site, and 2 Cu atoms have moved 0.6 to 0.7 Å away from the defect's site. At a charge of −1, it has 1 Mg at 1.84 Å and 2 Cu at 2.16 to 2.55 Å, where Se had 1 Si at 2.30 Å, 2 Cu at 2.40 to 2.44 Å and 1 Mg at 2.61 Å (of which 1 Si is now 3.00 Å away), and lies 1.1 Å off the site, and one Cu atom has moved 1.0 Å towards the defect's site.", "These energies put the crystal 14 meV per atom above its competing phases of other formulas, which is within the functional's error, so it is taken as level with them, which narrows the chemical potentials' range or fixes them.", "The following capture's numbers are only for information, and aren't settled, since one of its two states is never stable. At a charge of 0 the defect can capture a hole from the valence-band top, which frees 1.58 eV. The atoms then move, by 5.1 amu^½ Å in mass-weighted distance, and give 0.85 eV to phonons, so the emission peaks at 0.73 eV. Of that relaxation, 0.03 eV is the correction for the cell's size, mostly for the ions' polarisation beyond it. The motion and its forces are only those within the cell. By the forces that set off that motion, the phonons' mean energy is 25 meV, and so the Huang–Rhys factor is 34. That makes the band 0.34 eV wide at half its height in the cold, and 0.51 eV at 300 K. The two states' parabolas cross 0.16 eV up, which is the classical barrier to capture without light. Any error in HSE06's gap passes into these energies. This capture is at the level (+1/0), 1.58 eV above the valence-band top and 0.52 eV below the conduction-band bottom. That isn't among the levels above, since the state at a charge of 0 misses being stable by 0.36 eV where it comes nearest. In that state the electron traps itself. 25% of its orbital is on one Si, with 30% in all on three Se and 7% on one F nearby. The Si's bond to F, of 1.72 Å, lengthens by 0.16 Å, and its 3 bonds to Se, of 2.25 to 2.29 Å, lengthen by between 0.08 and 0.16 Å. The Si moves 0.31 Å relative to those neighbours.", "The levels on the other sites are only for information, and are from r²SCAN's energies in the first supercell, counted from HSE06's valence-band top. On Se1 it costs 0.11 eV less in mid-gap, and has (+1/−1) at 1.32 eV. On Se2 it costs 0.04 eV less in mid-gap, and has (+1/−1) at 1.22 eV.", "With the Fermi level at the valence-band top, the formation energy is 2.94 eV at a charge of 0. By these runs that charge is never stable."]}, "run_times": {"this_property": ["Our DFT code, r²SCAN single point (16 atoms, 36 k-points): 23 s on 4 vCPUs (AMD EPYC).", "Our DFT code, HSE06 single point with band energies (16 atoms, 54 k-points, bands at 5 k-points): 5.0 min on 16 vCPUs (AMD EPYC).", "Our DFT code, r²SCAN single point with band energies (16 atoms, 54 k-points, bands at 4 k-points): 20 s on 4 vCPUs (AMD EPYC).", "Our DFT code, r²SCAN DFPT Γ-point phonons, permittivity and Born charges with their ground state (16 atoms, 72 k-points, further k-points of its own for the field's response): 10 min on 4 vCPUs (Intel Xeon 6975P-C).", "pydefect, finite-size charge corrections, 50 runs: 2 to 4 s each on 4 vCPUs (AMD EPYC), summing to 2.2 min.", "Its runs, timed or not, include those on the perfect crystal, and any on an element, but not those behind its hull of competing phases."]}}